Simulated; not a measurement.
{"formula": "La2NiRhBi4", "space_group": "P-4m2", "property": "plasma frequency and Fermi velocity", "method": {"name": "r²SCAN+rVV10", "program": "The DFT code and BoltzTraP2 26.3.1", "known_error": "In our tests on 28 metals, its plasma frequencies missed the measured ones by 13% in the median and were mostly too high, most of all in the magnets Fe and FeSn, at 1.7 and 2.6 times the measured."}, "notes": ["BoltzTraP2 interpolated the bands from 605 irreducible k-points. The sums over the Fermi surface are at 300 K, without spin–orbit coupling. The plasma frequency is Drude's, unscreened. All electrons are taken to have one mean free path λ, which isn't calculated. Correlations that make electrons heavier are left out."], "structure": {"cell": {"a": 4.606, "c": 9.93}, "sites": [["La", "2g", 0, 0.5, 0.233], ["Ni", "1a", 0, 0, 0], ["Rh", "1b", 0.5, 0.5, 0], ["Bi", "1c", 0.5, 0.5, 0.5], ["Bi", "1d", 0, 0, 0.5], ["Bi", "2g", 0, 0.5, 0.8588]], "relaxed_in": "r²SCAN+rVV10", "starting_structure": "a calculated one from the Open Quantum Materials Database"}, "values": {"plasma_frequency_eV": 4.1, "rms_fermi_velocity_1e5_m_per_s": 5.07, "resistivity_times_mean_free_path_1e-16_ohm_m2": 16.3, "lowest_plasma_frequency_eV": 2.26, "highest_plasma_frequency_eV": 4.76, "resistivity_times_mean_free_path_along_best_axis_1e-16_ohm_m2": 12.5, "resistivity_times_mean_free_path_along_worst_axis_1e-16_ohm_m2": 43.1}, "ground_state": {"method": "r²SCAN+rVV10", "program": "dft", "energy_above_hull_meV_per_atom": 72, "magnetic_order": "none"}, "notes_on_the_results": {"notes": ["The plasma frequency is 4.76 eV in the ab plane and 2.26 along c, with a root mean square of 4.10. On their own k-mesh, these sums have 0.66 states per eV and atom at the Fermi level.", "The resistivity times λ is 12.5 × 10⁻¹⁶ Ω m² in the ab plane and 43.1 along c, with a harmonic mean of 16.3."]}, "run_times": {"this_property": ["r²SCAN+rVV10 single point with band energies (8 atoms, 216 k-points, bands at 50 k-points): 29 s on 4 vCPUs (AMD EPYC).", "r²SCAN+rVV10 single point with band energies, 6 runs (8 atoms, 216 k-points): from 15 s (bands at 105 k-points) to 31 s (bands at 605 k-points) on 16 vCPUs (AMD EPYC), summing to 2.6 min.", "BoltzTraP2, band interpolation and Boltzmann transport, 4 runs (8 atoms, 6 bands): from 4 s (105 irreducible k-points) to 8 s (605 irreducible k-points) on 4 vCPUs (AMD EPYC), summing to 23 s.", "Together these used 45 vCPU-minutes."]}}